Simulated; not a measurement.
{"series": "Knocking atoms off bare Cu(111), then modified (added F: 3 in the cell, or 4.6 per nm²), along the normal", "what_changes": "the kicked atoms", "about": "These values are gathered from the members' own records, and the series may have further members that aren't given here. A pair of members is compared in the methods that have both. The methods disagree on it if two put it in opposite orders, each by more than any stated margin, and it's otherwise too close to tell if one is within that margin. Signs are counted likewise. A percentage is null where the mean size is within the margin. Agreement between methods doesn't show that they're right.", "quantities": [{"quantity": "the least kick that takes it off, in eV", "methods_and_checks": ["Molecular dynamics in r²SCAN in VASP, on few k-points, with each threshold found to within 3%. Where surfaces are compared, each has one site, chosen for its few bonds to the host, and beside a foreign atom if any is. It needn't be the easiest site. A group's atoms all get the same velocity, and the threshold for a recoil of just one of them could be quite different. A sample was searched again in other functionals. Three thresholds in r²SCAN were checked against electron-beam damage. A threshold's largest part is the energy to free an atom, which was checked by 24 elements' cohesive energies, without zero-point or spin–orbit terms. In r²SCAN those are a mean of 0.36 eV (6%) off, and the differences between elements 0.51 eV (25%), of which 94% have the right sign. The three thresholds meet the marks that were set beforehand, but those differences miss theirs, of 20%, so a comparison between elemental solids is rough."], "members": [{"member": "Cu from atom 48, with 10 bonds to Cu and F", "note": "It probably has to squeeze past another atom. Its own record lists doubts.", "r²SCAN": 5.5}, {"member": "CuF from atom 48, with 11 bonds to Cu", "note": "Its own record lists doubts.", "r²SCAN": 5.11}, {"member": "F from atom 62, with 3 bonds to Cu", "note": "Its own record lists doubts.", "r²SCAN": 4.16}]}, {"quantity": "the frozen removal energy, in eV", "methods_and_checks": ["In VASP, on few k-points. The energy to take the kicked atoms far away with every atom frozen, theirs and the slab's, as single points on the r²SCAN structure. The slab and the free atoms are each neutral, and each the lowest that a few starting spins led to. The other methods start from r²SCAN's electronic states, and only rVV10 has long-range dispersion. Nothing relaxes, so it's more than a desorption energy. It can't be measured."], "members": [{"member": "Cu from atom 48, with 10 bonds to Cu and F", "note": "Its own record lists doubts.", "r²SCAN": 4.56, "r²SCAN+rVV10": 4.85, "PBEsol": 4.81, "RPBE": 3.28}, {"member": "CuF from atom 48, with 11 bonds to Cu", "note": "Its own record lists doubts.", "r²SCAN": 5.21, "r²SCAN+rVV10": 5.56, "PBEsol": 5.3, "RPBE": 3.55}, {"member": "F from atom 62, with 3 bonds to Cu", "note": "Its own record lists doubts.", "r²SCAN": 4.02, "r²SCAN+rVV10": 4.12, "PBEsol": 4.3, "RPBE": 3.59}], "agreement": {"margin": 0.1, "all methods": {"on_each_member's_sign": {"agree": 3, "disagree": 0}, "on_each_pair's_order": {"agree": 1, "disagree": 1, "too_close_to_tell": 1}}, "r²SCAN+rVV10 against r²SCAN": {"on_each_member's_sign": {"agree": 3, "disagree": 0}, "on_each_pair's_order": {"agree": 3, "disagree": 0}, "mean_difference": 0.247, "mean_absolute_difference_as_percent_of_the_mean_size": 5.4, "mean_absolute_difference_in_changes_between_members_as_percent_of_their_mean_size": 21.0}, "PBEsol against r²SCAN": {"on_each_member's_sign": {"agree": 3, "disagree": 0}, "on_each_pair's_order": {"agree": 3, "disagree": 0}, "mean_difference": 0.207, "mean_absolute_difference_as_percent_of_the_mean_size": 4.5, "mean_absolute_difference_in_changes_between_members_as_percent_of_their_mean_size": 16.0}, "RPBE against r²SCAN": {"on_each_member's_sign": {"agree": 3, "disagree": 0}, "on_each_pair's_order": {"agree": 1, "disagree": 1, "too_close_to_tell": 1}, "mean_difference": -1.12, "mean_absolute_difference_as_percent_of_the_mean_size": 24.4, "mean_absolute_difference_in_changes_between_members_as_percent_of_their_mean_size": 103.4}}}]}